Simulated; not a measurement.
{"formula": "La4Se7S", "space_group": "P1", "property": "Bader charges", "method": {"name": "r²SCAN+rVV10, with Bader's analysis of the density", "program": "our DFT code", "known_error": "In our tests on over 100 crystals, our DFT code's and VASP's mean charges of an element differed by 0.01 e in the median, and by about 0.3 e at most, in perchlorates, where our DFT code's match a calculation with all the electrons."}, "notes": ["Sites are numbered by element in the order of the structure's list, and are given only where an element's atoms differ by 0.05 e or more.", "A Bader charge is not an oxidation state: in a salt it's usually smaller, and in an alloy it also counts how the atoms share the space.", "Our own script averages the atoms' charges, and gives any maximum of the density on a bond between two like atoms of a non-metal or metalloid to those atoms."], "caution": "The crystal's structure or ground state is in some doubt; see the notes after the results.", "values": {"mean_charges_e": {"La": 1.85, "Se": -0.87, "S": -1.3}, "charges_of_unlike_sites_e": {"Se1": -1.22, "Se2": -0.61, "Se3": -0.61, "Se4": -1.22, "Se5": -1.22, "Se6": -0.59, "Se7": -0.62}, "mean_basin_volumes_Å3": {"La": 20.8, "Se": 27.8, "S": 28.8}}, "structure": {"cell": {"a": 4.236, "b": 8.482, "c": 8.53, "alpha": 89.85, "beta": 89.99, "gamma": 89.98}, "sites": [["La", "1a", 0, 0, 0], ["La", "1a", 0.0504, 0.5001, 0.9901], ["La", "1a", 0.4929, 0.2509, 0.5527], ["La", "1a", 0.5628, 0.7401, 0.5527], ["Se", "1a", 0.0188, 0.9987, 0.6403], ["Se", "1a", 0.1042, 0.7542, 0.2766], ["Se", "1a", 0.459, 0.9887, 0.2742], ["Se", "1a", 0.5191, 0.2483, 0.9088], ["Se", "1a", 0.5349, 0.7473, 0.9086], ["Se", "1a", 0.5988, 0.49, 0.2709], ["Se", "1a", 0.9531, 0.2584, 0.277], ["S", "1a", 0.0377, 0.499, 0.6393]], "relaxed_in": "r²SCAN+rVV10", "starting_structure": "a calculated one from the Materials Project"}, "ground_state": {"method": "r²SCAN+rVV10", "program": "our DFT code", "energy_above_hull_meV_per_atom": 4, "magnetic_order": "none"}, "notes_on_the_results": {"notes": ["The remaining notes are on the crystal's structure and ground state.", "In r²SCAN+rVV10, a gap as narrow as this crystal's is often half the real one, or less."]}, "run_times": {"this_property": ["Our DFT code, r²SCAN+rVV10 single point with Bader charges (12 atoms, 126 k-points): 19 s on 16 vCPUs (AMD EPYC)."]}}